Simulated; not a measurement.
{"material": "amorphous Zn₅₂Ga₂₉W₁₉ oxide", "family": "amorphous oxide semiconductors", "design": {"base": "Zn", "second": "W", "second_percent": 19, "third": "Ga", "third_percent": 29, "fourth": null, "fourth_percent": 0}, "nominal_atomic_percent": {"Ga": 11.49, "O": 60.4, "W": 7.52, "Zn": 20.59}, "method": "One cell of this glass, which learned potentials quenched from the melt and DFT then relaxed. One cell's values scatter about the glass's. Springs kept the hot anions from pairing. So fast a quench leaves more disorder than a real glass has, and the composition may really crystallise or unmix. VASP then calculated the cells in r²SCAN+rVV10 at one k-point, without spin. A cell counts as relaxed if no force is over 0.15 eV/Å. A learned potential proposes how the ions follow a strain or a field, and directions in which it slides are pinned. That can leave one cell's modulus a fifth too high. The moduli are Voigt's averages, an upper bound. Neighbours are counted within 1.32 times the cation's usual distance to its three nearest anions, and their means are over the cations. The mean bond length averages each kind of bond's median. The formation energy is from the elements' crystals and molecules, whose runs had their own cutoff and k-meshes, with no correction. The electrons' responses are plain r²SCAN's. ε∞ is from our DFT code, by perturbation theory on a 3×3×3 mesh, with the cells as VASP had relaxed them. The ions' part of κ is VASP's, with Born charges from a finite field at one k-point. The spectrum is VASP's, of independent electrons on a 3×3×3 mesh, with the empty bands raised by HSE06's shift. Tauc's line is fitted where α is 30,000 to 200,000 per cm, and no gap is given where it ends well below the cells' lowest transitions. The index is at 633 nm, from our DFT code's ε∞, with that spectrum's dispersion.", "check_against_measurements": {"summary": "Against measurements on dense films and bulk glasses of oxides and oxynitrides, this method's mean error, and its root-mean-square error in a change, were: density 1% low and 5% (45 cases); Young's modulus 18% low and 21% (29 cases); index 1% high and 3% (34 cases); dielectric constant κ 3% low and 37% (76 cases); Tauc gap 13% low and 23% (31 cases, and 1 with no value). Over amorphous materials of all sorts, they were 1% high and 2% for 50 bond lengths, and 1% high and 13% for 53 coordination numbers. No formation energy or thermal conductivity was compared. Those cases had ε∞ from VASP's finite field at one k-point, so the index and κ with our DFT code's ε∞ haven't been compared with measurements.", "properties": {"density": {"bar": "met", "least_change_taken_as_resolved": "12%"}, "Young's modulus": {"bar": "missed, with an error in a change of 21% (23% among films), against a bar of 11% and 64% for predicting no change", "least_change_taken_as_resolved": "26%"}, "refractive index": {"bar": "missed, with an error in a change of 4.1% among films, against a bar of 3.5% and 19% for predicting no change", "least_change_taken_as_resolved": "7%"}, "dielectric constant κ": {"bar": "missed, with an error in a change of 37% (45% among films), against a bar of 15% and 90% for predicting no change", "least_change_taken_as_resolved": "57%"}, "mean bond length": {"bar": "missed, with an error in a change of 2.7% among films, against a bar of 2% and 22% for predicting no change", "least_change_taken_as_resolved": "4%"}, "mean coordination number": {"bar": "missed, with an error in a change of 13% (15% among films), against a bar of 10% and 69% for predicting no change", "least_change_taken_as_resolved": "17%"}}}, "atoms_in_the_cell": {"Ga": 12, "O": 63, "W": 8, "Zn": 21}, "density_g_per_cm3": 5.947, "youngs_modulus_gpa": 84.15, "mean_coordination": 4.585, "mean_bond_length_angstrom": 1.929, "formation_energy_ev_per_atom": -1.917, "static_dielectric_constant": 13.255, "refractive_index": 2.0, "bulk_modulus_gpa": 88.27, "shear_modulus_gpa": 31.373, "electronic_dielectric_constant": 3.844, "hse06_gap_between_levels_at_gamma_ev": 3.89, "failures": [], "structure_from_the_learned_potential": {"cubic_cell_side_angstrom": 11.103, "positions_angstrom": {"Ga": [[9.064, 7.227, 3.431], [11.014, 1.19, 9.746], [10.376, 8.454, 1.005], [9.216, 10.381, 3.448], [7.331, 7.144, 0.758], [8.092, 5.637, 9.198], [10.116, 6.289, 6.759], [5.293, 1.169, 8.25], [10.506, 2.539, 6.854], [10.357, 4.481, 4.495], [7.919, 3.968, 6.167], [2.084, 7.631, 7.273]], "O": [[10.182, 2.487, 8.7], [6.496, 8.123, 6.976], [5.368, 2.12, 3.531], [10.893, 4.265, 2.625], [7.749, 9.493, 9.099], [2.599, 3.519, 2.001], [3.073, 3.019, 5.066], [10.055, 8.954, 7.377], [9.726, 6.343, 4.9], [3.85, 7.981, 6.735], [5.379, 4.884, 2.733], [5.764, 7.696, 1.751], [5.298, 2.53, 0.486], [7.453, 0.395, 0.675], [7.977, 6.212, 2.278], [10.462, 9.845, 4.846], [9.782, 5.444, 9.824], [1.787, 11.048, 5.224], [5.067, 9.825, 4.574], [2.618, 6.937, 9.106], [6.068, 4.392, 5.94], [5.108, 5.829, 8.334], [7.93, 10.089, 6.326], [4.124, 5.873, 0.153], [2.259, 9.139, 2.819], [1.48, 9.455, 7.853], [10.659, 7.522, 2.563], [8.208, 8.802, 3.707], [4.326, 10.756, 8.402], [10.107, 10.162, 1.75], [8.579, 8.404, 0.471], [4.33, 10.959, 1.947], [5.838, 1.463, 6.523], [10.114, 1.058, 3.407], [1.533, 8.351, 5.477], [9.808, 4.45, 6.521], [6.829, 6.274, 10.357], [7.622, 0.325, 3.902], [1.064, 5.317, 4.806], [0.575, 6.572, 7.639], [4.923, 8.36, 9.822], [7.527, 4.239, 8.093], [10.951, 0.545, 6.887], [10.819, 2.155, 0.22], [6.227, 6.911, 4.586], [6.737, 1.413, 9.398], [1.374, 3.555, 7.437], [4.339, 2.746, 8.495], [8.591, 2.189, 6.536], [0.268, 2.885, 5.182], [8.106, 3.262, 10.508], [3.672, 7.095, 3.75], [8.615, 6.869, 7.744], [7.632, 2.784, 1.861], [2.328, 10.132, 0.056], [0.217, 8.025, 10.614], [0.981, 4.806, 11.002], [8.503, 3.857, 4.285], [1.608, 0.794, 2.336], [1.833, 6.235, 2.186], [3.299, 5.386, 6.396], [10.154, 10.716, 9.935], [1.664, 1.087, 9.294]], "W": [[0.535, 10.162, 6.143], [2.078, 4.239, 5.877], [6.995, 2.077, 0.243], [5.238, 6.647, 3.113], [4.315, 6.692, 9.738], [2.645, 10.512, 1.763], [1.292, 4.674, 1.666], [8.187, 8.804, 7.571]], "Zn": [[0.84, 1.365, 4.122], [2.642, 10.542, 9.249], [4.998, 9.068, 7.909], [4.438, 3.045, 2.193], [2.52, 2.563, 8.616], [3.454, 8.932, 4.968], [8.513, 10.213, 10.857], [5.567, 0.237, 3.512], [10.099, 3.739, 10.534], [7.462, 0.779, 5.821], [8.454, 2.036, 3.472], [10.732, 0.885, 1.556], [11.037, 9.203, 9.157], [8.2, 2.384, 8.568], [5.085, 2.774, 5.273], [7.388, 4.466, 2.757], [1.21, 7.518, 3.651], [6.708, 8.976, 4.909], [5.581, 4.018, 7.897], [0.461, 6.315, 9.699], [5.214, 6.437, 6.385]]}}, "structure_relaxed_by_dft": {"cubic_cell_side_angstrom": 10.939, "positions_angstrom": {"Ga": [[9.003, 7.099, 3.398], [0.043, 1.189, 9.688], [10.403, 8.234, 1.039], [9.086, 10.21, 3.421], [7.251, 7.096, 0.865], [7.922, 5.618, 9.099], [10.014, 6.215, 6.722], [5.013, 1.342, 8.174], [10.387, 2.484, 6.805], [10.211, 4.374, 4.364], [7.833, 3.973, 6.136], [2.16, 7.417, 7.217]], "O": [[9.977, 2.358, 8.656], [6.509, 8.149, 6.61], [5.32, 2.181, 3.502], [10.62, 3.942, 2.513], [7.635, 9.144, 9.1], [2.487, 3.352, 1.85], [3.05, 3.017, 4.991], [10.003, 8.716, 7.274], [9.557, 6.218, 4.887], [3.81, 7.951, 6.491], [5.292, 4.764, 2.465], [5.717, 7.805, 1.736], [5.109, 2.463, 0.436], [7.285, 0.274, 0.726], [7.99, 6.063, 2.233], [10.254, 9.681, 4.836], [9.572, 5.464, 9.885], [1.849, 10.743, 5.194], [5.035, 9.932, 4.748], [2.801, 6.826, 9.038], [5.997, 4.538, 5.844], [5.186, 5.97, 8.203], [8.016, 10.299, 6.652], [4.158, 6.224, 0.486], [2.609, 9.012, 2.953], [1.525, 9.265, 7.818], [10.664, 7.448, 2.675], [8.055, 8.629, 3.662], [4.179, 10.691, 8.097], [10.01, 9.976, 1.733], [8.618, 8.18, 0.473], [4.452, 10.901, 1.842], [5.751, 1.728, 6.528], [10.032, 1.015, 3.407], [1.389, 8.131, 5.502], [9.715, 4.371, 6.509], [6.614, 6.25, 10.283], [7.532, 0.326, 3.868], [1.034, 5.232, 4.686], [0.66, 6.348, 7.612], [4.936, 8.461, 9.546], [7.396, 4.158, 8.043], [10.899, 0.519, 6.852], [10.825, 2.287, 0.375], [5.404, 6.894, 4.172], [6.516, 1.312, 9.294], [1.311, 3.369, 7.345], [4.12, 2.937, 8.47], [8.478, 2.165, 6.429], [0.308, 2.835, 5.098], [7.937, 3.11, 10.355], [3.013, 6.461, 3.066], [8.46, 6.756, 7.643], [7.474, 2.684, 1.855], [2.422, 9.825, 0.092], [0.391, 7.823, 10.478], [1.176, 4.206, 10.209], [8.349, 3.82, 4.253], [1.682, 0.715, 2.322], [1.249, 5.771, 1.315], [3.14, 5.382, 6.428], [10.09, 10.568, 9.88], [1.812, 1.191, 9.398]], "W": [[0.504, 9.886, 6.142], [1.994, 4.151, 5.842], [6.812, 1.953, 0.268], [4.684, 6.469, 2.511], [4.501, 6.778, 9.706], [2.792, 10.327, 1.757], [1.003, 4.075, 1.216], [8.082, 8.732, 7.47]], "Zn": [[0.922, 1.254, 4.152], [2.625, 10.412, 9.132], [4.99, 9.141, 7.464], [4.314, 2.959, 2.146], [2.319, 3.033, 9.079], [3.276, 9.208, 4.947], [8.455, 10.005, 10.793], [5.562, 0.311, 3.464], [9.808, 3.64, 10.197], [7.209, 0.802, 5.735], [8.408, 2.032, 3.446], [10.651, 0.842, 1.576], [10.924, 9.014, 9.091], [7.973, 2.195, 8.381], [5.035, 2.931, 5.183], [7.222, 4.398, 2.727], [1.285, 7.13, 3.759], [6.366, 8.625, 4.508], [5.441, 4.095, 7.807], [0.561, 6.08, 9.628], [5.032, 6.355, 6.099]]}}, "run_times": ["r²SCAN response to a field in our DFT code, 4 runs (99 to 104 atoms): 30 to 37 s each on one H100."]}